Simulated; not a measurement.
{"material": "amorphous Hf₆₃Zn₃₇ oxide", "family": "optical oxide films and glasses", "design": {"base": "Hf", "second": "Zn", "second_percent": 37, "third": null, "third_percent": 0, "fourth": null, "fourth_percent": 0}, "nominal_atomic_percent": {"Hf": 23.95, "O": 61.98, "Zn": 14.07}, "method": "One cell of this glass, which learned potentials quenched from the melt and DFT then relaxed. One cell's values scatter about the glass's. Springs kept the hot anions from pairing. So fast a quench leaves more disorder than a real glass has, and the composition may really crystallise or unmix. VASP then calculated the cells in r²SCAN+rVV10 at one k-point, without spin. A cell counts as relaxed if no force is over 0.15 eV/Å. A learned potential proposes how the ions follow a strain or a field, and directions in which it slides are pinned. That can leave one cell's modulus a fifth too high. The moduli are Voigt's averages, an upper bound. Neighbours are counted within 1.32 times the cation's usual distance to its three nearest anions, and their means are over the cations. The mean bond length averages each kind of bond's median. The formation energy is from the elements' crystals and molecules, whose runs had their own cutoff and k-meshes, with no correction. The electrons' responses are plain r²SCAN's. The spectrum is of independent electrons on a finer mesh, with the empty bands raised by HSE06's shift. Tauc's line is fitted where α is 30,000 to 200,000 per cm, and no gap is given where it ends well below the cells' lowest transitions. The index is at 633 nm, from ε∞ in a finite field, with that spectrum's dispersion.", "check_against_measurements": {"summary": "Against measurements on dense films and bulk glasses of oxides and oxynitrides, this method's mean error, and its root-mean-square error in a change, were: density 1% low and 5% (45 cases); Young's modulus 18% low and 21% (29 cases); index 1% high and 3% (34 cases); dielectric constant κ 3% low and 37% (76 cases); Tauc gap 13% low and 23% (31 cases, and 1 with no value). Over amorphous materials of all sorts, they were 1% high and 2% for 50 bond lengths, and 1% high and 13% for 53 coordination numbers. No formation energy or thermal conductivity was compared.", "properties": {"density": {"bar": "met", "least_change_taken_as_resolved": "12%"}, "Young's modulus": {"bar": "missed, with an error in a change of 21% (23% among films), against a bar of 11% and 64% for predicting no change", "least_change_taken_as_resolved": "26%"}, "refractive index": {"bar": "missed, with an error in a change of 4.1% among films, against a bar of 3.5% and 19% for predicting no change", "least_change_taken_as_resolved": "7%"}, "dielectric constant κ": {"bar": "missed, with an error in a change of 37% (45% among films), against a bar of 15% and 90% for predicting no change", "least_change_taken_as_resolved": "57%"}, "Tauc gap": {"bar": "missed, with an error in a change of 23%, against a bar of 9% and 39% for predicting no change", "least_change_taken_as_resolved": "26%"}, "mean bond length": {"bar": "missed, with an error in a change of 2.7% among films, against a bar of 2% and 22% for predicting no change", "least_change_taken_as_resolved": "4%"}, "mean coordination number": {"bar": "missed, with an error in a change of 13% (15% among films), against a bar of 10% and 69% for predicting no change", "least_change_taken_as_resolved": "17%"}}}, "atoms_in_the_cell": {"Hf": 24, "O": 62, "Zn": 14}, "density_g_per_cm3": 8.218, "youngs_modulus_gpa": 129.59, "mean_coordination": 5.553, "mean_bond_length_angstrom": 2.068, "formation_energy_ev_per_atom": -3.098, "bulk_modulus_gpa": 112.677, "shear_modulus_gpa": 49.525, "failures": [], "structure_from_the_learned_potential": {"cubic_cell_side_angstrom": 10.79, "positions_angstrom": {"Hf": [[10.745, 7.816, 9.631], [5.298, 6.107, 8.703], [7.517, 9.135, 0.803], [4.77, 1.757, 4.649], [5.413, 8.653, 5.686], [7.806, 1.392, 2.271], [4.926, 1.178, 0.478], [1.952, 4.819, 8.18], [3.999, 4.453, 0.526], [9.634, 10.283, 4.058], [0.98, 5.515, 0.871], [5.245, 2.918, 7.884], [7.5, 8.84, 7.935], [3.523, 8.296, 0.173], [0.112, 10.497, 7.628], [3.897, 10.617, 7.916], [0.119, 2.505, 10.147], [4.889, 9.494, 2.612], [10.021, 6.369, 6.93], [8.205, 3.989, 5.237], [7.635, 0.975, 6.408], [10.576, 10.624, 0.853], [7.797, 7.147, 4.117], [2.379, 7.51, 6.464]], "O": [[3.644, 9.264, 9.305], [9.597, 8.744, 0.376], [4.613, 1.26, 9.286], [3.352, 8.126, 2.362], [9.071, 7.597, 8.302], [7.866, 0.406, 4.405], [5.834, 4.797, 7.246], [8.715, 10.275, 2.064], [9.102, 2.328, 6.01], [10.237, 1.237, 2.98], [0.683, 8.287, 7.37], [1.623, 7.472, 0.024], [4.254, 6.476, 10.478], [6.153, 10.21, 6.917], [0.316, 9.796, 9.563], [3.557, 9.16, 6.477], [0.842, 3.151, 8.248], [4.346, 3.83, 4.286], [1.152, 1.12, 0.257], [6.482, 2.653, 5.629], [1.111, 5.681, 6.383], [0.455, 6.622, 2.491], [7.422, 7.938, 5.906], [6.8, 5.3, 4.422], [1.79, 7.339, 4.561], [7.773, 7.295, 1.987], [0.108, 3.744, 1.04], [8.83, 10.192, 7.045], [8.853, 4.79, 7.102], [8.325, 3.244, 3.266], [0.74, 3.902, 4.02], [4.467, 1.411, 6.646], [7.058, 1.957, 8.124], [3.311, 3.625, 7.242], [0.232, 10.679, 5.466], [10.069, 1.23, 8.606], [5.918, 1.946, 3.01], [6.769, 2.069, 0.571], [2.661, 1.783, 4.56], [9.302, 1.374, 0.448], [7.004, 6.279, 9.815], [5.595, 8.326, 0.915], [3.814, 2.602, 1.165], [3.811, 10.34, 1.086], [5.728, 7.793, 7.707], [6.025, 8.219, 3.76], [4.763, 10.444, 4.376], [5.557, 4.993, 1.654], [2.027, 0.486, 7.59], [0.678, 9.956, 2.638], [2.737, 5.204, 2.105], [9.976, 6.245, 0.126], [7.322, 9.667, 9.724], [6.342, 10.632, 1.656], [4.243, 6.881, 5.267], [9.351, 5.83, 4.879], [9.416, 8.329, 3.92], [3.29, 6.387, 7.902], [4.955, 4.08, 9.545], [9.123, 3.542, 9.6], [2.164, 4.576, 10.231], [0.237, 5.943, 8.664]], "Zn": [[1.442, 8.305, 2.956], [9.72, 3.069, 7.704], [3.433, 6.494, 3.478], [2.306, 2.121, 6.581], [5.081, 5.149, 5.53], [8.631, 5.318, 9.823], [0.515, 5.769, 4.297], [2.548, 3.689, 3.615], [9.661, 7.362, 1.813], [6.35, 6.472, 0.859], [1.23, 0.763, 3.902], [6.123, 3.91, 3.05], [7.945, 1.959, 9.831], [10.292, 3.16, 2.788]]}}, "structure_relaxed_by_dft": {"cubic_cell_side_angstrom": 10.775, "positions_angstrom": {"Hf": [[10.725, 7.803, 9.615], [5.286, 6.091, 8.681], [7.512, 9.111, 0.802], [4.745, 1.745, 4.637], [5.403, 8.647, 5.675], [7.806, 1.394, 2.276], [4.938, 1.171, 0.487], [1.948, 4.815, 8.15], [3.991, 4.447, 0.515], [9.612, 10.252, 4.038], [0.976, 5.522, 0.867], [5.254, 2.91, 7.865], [7.482, 8.817, 7.93], [3.522, 8.282, 0.179], [0.116, 10.483, 7.624], [3.905, 10.613, 7.911], [0.165, 2.54, 10.139], [4.892, 9.473, 2.61], [9.997, 6.356, 6.917], [8.158, 3.979, 5.263], [7.626, 0.952, 6.395], [10.574, 10.614, 0.818], [7.769, 7.119, 4.104], [2.38, 7.522, 6.466]], "O": [[3.669, 9.244, 9.293], [9.575, 8.732, 0.368], [4.625, 1.268, 9.275], [3.336, 8.118, 2.356], [9.059, 7.585, 8.282], [7.839, 0.377, 4.4], [5.859, 4.79, 7.227], [8.714, 10.265, 2.05], [9.082, 2.312, 5.987], [10.178, 1.255, 3.018], [0.682, 8.298, 7.385], [1.627, 7.45, 0.007], [4.24, 6.455, 10.46], [6.132, 10.201, 6.924], [0.314, 9.788, 9.569], [3.557, 9.154, 6.48], [0.868, 3.12, 8.173], [4.338, 3.816, 4.26], [1.178, 1.126, 0.242], [6.46, 2.632, 5.617], [1.112, 5.686, 6.373], [0.469, 6.611, 2.498], [7.43, 7.97, 5.875], [6.771, 5.296, 4.431], [1.777, 7.357, 4.571], [7.76, 7.281, 1.986], [0.103, 3.752, 1.059], [8.814, 10.178, 7.063], [8.839, 4.775, 7.109], [8.285, 3.246, 3.281], [0.749, 3.888, 4.028], [4.453, 1.414, 6.635], [7.066, 1.959, 8.103], [3.331, 3.642, 7.206], [0.218, 10.66, 5.465], [10.052, 1.229, 8.624], [5.901, 1.925, 2.992], [6.785, 2.046, 0.557], [2.651, 1.773, 4.549], [9.332, 1.399, 0.464], [6.997, 6.307, 9.784], [5.587, 8.3, 0.915], [3.813, 2.594, 1.163], [3.817, 10.318, 1.078], [5.729, 7.769, 7.668], [5.994, 8.173, 3.75], [4.766, 10.42, 4.378], [5.56, 4.959, 1.631], [2.023, 0.48, 7.594], [0.661, 9.968, 2.626], [2.736, 5.204, 2.087], [9.962, 6.247, 0.127], [7.305, 9.662, 9.712], [6.344, 10.603, 1.668], [4.22, 6.877, 5.275], [9.326, 5.812, 4.879], [9.406, 8.294, 3.875], [3.285, 6.379, 7.897], [4.938, 4.083, 9.515], [9.144, 3.54, 9.593], [2.127, 4.527, 10.204], [0.23, 5.924, 8.653]], "Zn": [[1.429, 8.317, 2.962], [9.702, 3.039, 7.693], [3.404, 6.496, 3.479], [2.264, 2.139, 6.585], [5.024, 5.127, 5.532], [8.618, 5.31, 9.8], [0.518, 5.757, 4.302], [2.546, 3.67, 3.574], [9.661, 7.381, 1.837], [6.353, 6.447, 0.856], [1.18, 0.814, 3.915], [6.117, 3.897, 3.047], [7.985, 1.923, 9.803], [10.255, 3.18, 2.8]]}}, "run_times": ["melt and quench on the learned potential PET-MAD-S 1.6 (with VASP's single points, to correct its pressure), 6 runs (100 atoms): 5,203 to 7,448 s each on 4 vCPUs (AMD EPYC, Intel Xeon).", "r²SCAN+rVV10 relaxation in VASP, 6 runs (100 atoms): 649 to 3,027 s each on 16 vCPUs (AMD EPYC, Intel Xeon).", "r²SCAN response to a field in VASP, 4 runs (100 atoms): 1,301 to 2,382 s each on 16 vCPUs (AMD EPYC, Intel Xeon).", "r²SCAN+rVV10 force constants in VASP, 4 runs (100 atoms): 1,797 to 2,165 s each on 16 vCPUs (AMD EPYC, Intel Xeon).", "r²SCAN+rVV10 elastic constants in VASP, 5 runs (100 atoms): 2,096 to 8,221 s each on 16 vCPUs (AMD EPYC, Intel Xeon).", "HSE06 levels in VASP, 4 runs (100 atoms): 241 to 353 s each on 16 vCPUs (AMD EPYC, Intel Xeon).", "r²SCAN optical spectrum in VASP, 4 runs (100 atoms): 701 to 917 s each on 16 vCPUs (AMD EPYC, Intel Xeon).", "r²SCAN+rVV10 elastic constants in VASP, with no result: 2,331 s on 16 vCPUs (Intel Xeon)."]}